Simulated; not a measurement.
{"formula": "FeCuZn2", "space_group": "R-3m", "property": "relaxed structure and formation energy", "method": {"name": "r²SCAN", "program": "dft", "known_error": "On magnetic metals in our tests, it missed measured formation enthalpies by 0.08 eV per atom and volumes by 2% on average. Its competing phases and elements may have used any of our builds. Put on one zero, their energies agreed within 0.13 meV per atom in nine of ten, but about one magnetic run in fifty ended in another state."}, "notes": ["A learned potential took the relaxation's first steps, and DFT finished it. No distortion of lower symmetry was looked for, except any that an order of spins or orbitals brings, so the crystal may be unstable against one.", "The hull is built from a list of measured and predicted phases of these elements, in the same method. Most of those were relaxed by a learned potential and then loosely by DFT, which in a few left the potential's cell as it was.", "In our tests the cohesive energies of 22 transition metals missed by 0.4 eV per atom on average, and a compound carries its elements' errors in proportion.", "The states at the Fermi level are averaged over about 0.1 eV.", "The formation energy is relative to ferromagnetic bcc Fe, fcc Cu and hcp Zn.", "Our list of phases has no other structure of this formula, so none was compared.", "r²SCAN puts the magnetic metals Cr, Fe and Co too low in energy beside many of their compounds, so one that has been made can seem unstable, most of all where that element is among its competing phases. In our tests, the formation energies of CoSb, Co₂P, Zr₂Co, HfCo₂, FeGe, FeSi and Cr₃Si lay about 0.1 to 0.2 eV per atom above measured ones, but those of Pt's alloys with Cr or Fe (CrPt₃, FePt, FePt₃ and Fe₃Pt) lay about as far below.", "r²SCAN can give a metal moments that are too large, or that the real one lacks, and can choose the wrong order."], "structure": {"cell": {"a": 2.625, "c": 25.414}, "sites": [["Fe", "3a", 0, 0, 0], ["Cu", "3b", 0, 0, 0.5], ["Zn", "6c", 0, 0, 0.2493]], "relaxed_in": "r²SCAN", "before_relaxation": {"source": "a calculated one from the Alexandria database", "space_group": "R-3m", "cell": {"a": 2.642, "c": 25.759}, "sites": [["Fe", "3a", 0, 0, 0], ["Cu", "3b", 0, 0, 0.5], ["Zn", "6c", 0, 0, 0.2501]]}}, "values": {"formation_energy_eV_per_atom": -0.004, "energy_above_hull_meV_per_atom": 83, "cohesive_energy_eV_per_atom": 2.88, "band_gap_eV": 0.0, "states_at_fermi_level_per_eV_per_atom": 0.39, "unenhanced_sommerfeld_coefficient_mJ_per_K2_per_mol_of_atoms": 0.91, "density_g_per_cm3": 8.22, "volume_Å3_per_atom": 12.64, "magnetic_order": "antiferromagnetic", "kind_of_order_is_decided_in_this_method": true, "net_moment_μB_per_formula_unit": 0.0, "dimensions_of_bonding": 3, "is_polar": false, "nearest_neighbours_Å": {"Cu–Zn": 2.59, "Fe–Zn": 2.62}, "neighbours": {"Fe": "6 Zn at 2.62 Å and 6 Fe at 2.63 Å [cuboctahedron]", "Cu": "6 Zn at 2.59 Å and 6 Cu at 2.63 Å [cuboctahedron]", "Zn": "3 Cu at 2.59 Å, 3 Fe at 2.62 Å and 6 Zn at 2.63 Å [cuboctahedron]"}, "lowest_mixture_of_other_formulas": [{"formula": "Cu17Zn35", "space_group": "P1", "share_of_atoms": 0.667, "formation_energy_eV_per_atom": -0.115, "structure_is_from": "the Materials Project"}, {"formula": "Fe", "share_of_atoms": 0.25}, {"formula": "Cu5Zn8", "space_group": "I-43m", "share_of_atoms": 0.083, "formation_energy_eV_per_atom": -0.126, "structure_is_from": "the Materials Project"}], "energy_above_that_mixture_meV_per_atom": 83}, "run_times": {"relaxation_and_ground_state": ["The learned potential PET-OMat, first guess at the structure, which DFT may not use (4 atoms): 10 s on 4 vCPUs (AMD EPYC).", "r²SCAN single point, 8 runs: from 7 s (4 atoms, 196 k-points, spin-polarised) to 45 s (16 atoms, 196 k-points, spin-polarised, light settings) on 4 vCPUs (Intel Xeon), summing to 2.1 min.", "r²SCAN single point, 6 runs (spin-polarised): from 8 s (8 atoms, 392 k-points, light settings) to 24 s (8 atoms, 2,700 k-points) on 16 vCPUs, summing to 87 s.", "r²SCAN relaxation (4 atoms, 784 k-points, spin-polarised, 6 steps): 26 s on 4 vCPUs (Intel Xeon).", "r²SCAN relaxation, 4 runs (spin-polarised): from 10 s (4 atoms, 5,292 k-points, 4 steps) to 26 s (8 atoms, 960 k-points, 5 steps) on 16 vCPUs (AMD EPYC), summing to 71 s.", "r²SCAN single point with band energies (8 atoms, 2,700 k-points, bands at 266 k-points, spin-polarised): 17 s on 16 vCPUs (AMD EPYC).", "Together these used 57 vCPU-minutes."]}}